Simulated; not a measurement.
{"formula": "BaTe4O9", "space_group": "C2/c", "property": "point defect", "of": {"defect": "N on O's site", "site": ["O", "8f", 0.0064, 0.4975, 0.0566]}, "method": {"name": "HSE06 supercell at one k-point, with the atoms held where r²SCAN left them after a search in PBEsol, and corrected for its size", "program": "VASP 6.6.1, with our DFT code for the band gap and the permittivities, and pydefect 0.10.1 for the correction"}, "notes": ["The remaining notes are on the crystal's structure and ground state.", "The gap in r²SCAN is typically 20 to 30% too narrow, by our tests."], "caution": "Some of these results are doubtful; see the notes after them.", "structure": {"cell": {"a": 19.693, "b": 4.55, "c": 23.294, "beta": 113.13}, "sites": [["Ba", "8f", 0.2089, 0.2174, 0.1596], ["Te", "8f", 0.0398, 0.323, 0.6528], ["Te", "8f", 0.0831, 0.348, 0.5086], ["Te", "8f", 0.1129, 0.1727, 0.2813], ["Te", "8f", 0.197, 0.0159, 0.4498], ["O", "8f", 0.0064, 0.4975, 0.0566], ["O", "8f", 0.0602, 0.2833, 0.1822], ["O", "8f", 0.0906, 0.2145, 0.746], ["O", "8f", 0.1128, 0.2611, 0.4349], ["O", "8f", 0.1261, 0.2633, 0.6412], ["O", "8f", 0.1361, 0.311, 0.0321], ["O", "8f", 0.1672, 0.0651, 0.8607], ["O", "8f", 0.203, 0.2355, 0.2763], ["O", "8f", 0.2383, 0.1782, 0.551]], "relaxed_in": "r²SCAN", "starting_structure": "a measured one from the Crystallography Open Database"}, "values": {"host_band_gap_eV": 4.3, "stable_charges": [3, -1], "further_charges_may_be_stable": true, "transition_levels": [{"charges": "+3/-1", "above_valence_band_eV": 1.26, "below_conduction_band_eV": 3.04}]}, "ground_state": {"method": "r²SCAN", "program": "our DFT code", "energy_above_hull_meV_per_atom": 0, "magnetic_order": "none"}, "notes_on_the_results": {"notes": ["Charges from +3 to −1 were calculated, in a supercell of 112 atoms whose images lie 9.1 Å apart. There, at one mean-value k-point, away from Γ, VASP relaxed 19 defect structures with PBEsol, and then, with r²SCAN, the best at each charge that the defect held. A relaxation stops, often at its first step in the second functional, once it is predicted to gain under 4 meV more in the first or 8 meV in the second, and that gain is counted. One that runs out of steps may have up to 50 meV left. The size correction (after Kumagai and Oba) uses a static permittivity of 10 to 32 by axis. Of three sites it is on the one that is lowest at a charge of −1, by 0.20 and 1.15 eV in PBEsol. Its other charges were started only there, and on another site its levels may differ. Of the nine sites that O has, only three were calculated.", "VASP then ran HSE06 on six of the defect's structures and on the perfect cell, with the atoms held. Those are the states that were stable in r²SCAN or might become so, and the hybrid hasn't tested any other charge. The valence-band top is the perfect cell's highest level, moved by r²SCAN's step from its k-point to the true top, and the gap of 4.3 eV is HSE06's by our DFT code. These values leave out spin–orbit coupling, which narrows the ground state's gap by 0.07 eV.", "As the Fermi level rises through the gap, the defect's charge goes from +3 to −1. (+3/−1) lies 1.26 eV above the valence-band top and 3.04 eV below the conduction-band bottom. It takes more than one electron at once (negative U), and there the charge +2 lies 0.13 eV higher, +1 lies 0.78 eV higher and 0 lies 0.42 eV higher.", "Counting from the valence-band top, the study from r²SCAN's energies, in the same gap, has (+3/−1) at 1.14 eV.", "At a charge of −1, it has 3 Te at 1.98 to 2.12 Å, where O had 3 Te at 1.94 to 2.31 Å. At a charge of +3, with two unpaired electrons and 85% of the atoms' spin on one N and one O, it has 1 O at 1.27 Å, where O had 3 Te at 1.94 to 2.31 Å (of which 3 Te are now 2.30 to 3.16 Å away), and lies 0.8 Å off the site, and 2 Te atoms have moved 0.9 to 1.0 Å away from the defect's site.", "At a charge of +3, HSE06 leaves a force of 1.5 eV/Å, net of any in the perfect cell, on an atom, so that state might gain up to some tenths of an eV by relaxing.", "At a charge of +3 at least one starting structure didn't settle, or rearranged the whole cell, and is left out.", "No charge more positive than +3 was calculated, though it may reach one, so a level may be missing. Each charge's spin was chosen at a k-point that splits degenerate levels, and in PBEsol unless another came close there, so a higher one may be the true one. Only the nearest neighbours are listed, so longer bonds may be left out.", "HSE06 often makes so wide a gap too narrow, by a few tenths of an eV or, in the widest, by over 2 eV, so levels may lie further from one edge or both than is given, and one just inside the true gap may be missed."], "on_the_method": {"known_error": "Only two deep acceptors' levels were checked, which were 0.06 and 0.13 eV deeper than measured."}}, "run_times": {"this_property": ["Our DFT code, HSE06 single point with band energies (56 atoms, 12 k-points, bands at 3 k-points): 13 min on 32 vCPUs (AMD EPYC).", "Our DFT code, r²SCAN single point with band energies (56 atoms, 40 k-points, bands at 4 k-points): 27 s on 16 vCPUs (AMD EPYC).", "Our DFT code, r²SCAN DFPT Γ-point phonons, permittivity and Born charges with their ground state (56 atoms, 12 k-points, further k-points of its own for the field's response): 5.2 min on 16 vCPUs (AMD EPYC).", "pydefect, finite-size charge corrections, 32 runs: 2 to 7 s each on 4 vCPUs, summing to 94 s.", "Its runs, timed or not, include those on the perfect crystal, and the semilocal search for the defect's structures."]}}